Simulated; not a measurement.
{"formula": "AuAlSn", "space_group": "C2/m", "property": "optical response and colour of a metal", "method": {"name": "r²SCAN", "program": "dft", "known_error": "In our tests on 21 metals, its reflectance near 633 nm missed the measured one by 4 percentage points in the median, but by 19 to 28 in copper, TiN and AuAl₂, and in an earlier test by 38 in VN."}, "notes": ["The spectrum is that of independent particles, without local fields or spin–orbit coupling. The free electrons' damping isn't calculated, but taken as 0.1 eV. The transitions between bands are smeared by 0.1 eV, and their lifetimes, which would smooth peaks and dips, are left out.", "A reflectance is a flat surface's at normal incidence, and the colour is that of its mirror reflection in daylight. They and ε are means over polarisations. The film is free-standing and has that mean ε, and the sunlight is AM1.5G. The sphere is far smaller than the wavelength, and a value for a range is a mean over photon energy.", "r²SCAN puts the filled d bands of Au too high, so any transitions from them begin too low, in a true metal by some tenths of an eV.", "The lowest plasmon is taken as the first energy at which ε₁ rises through zero with an ε₂ under 2, or under 5 if that zero is sharp. The strongest peak of energy loss can lie far higher. Over 8 eV ε₁ often grazes zero, so the plasmon can be many eV wide, and another zero could have counted. Its energy hasn't been tested against measurement.", "The remaining notes are on the crystal's structure and ground state.", "r²SCAN puts grey tin, the reference for Sn, about 0.1 eV per atom too far below white tin, the metal (against the real difference in Mehl et al., arXiv:2010.07168). So a metal's formation energy can be about 0.1 eV too high for each Sn atom, as our fit to measured intermetallics also finds, with a wide scatter. That changes its energy above the hull only where elemental Sn is a competing phase."], "caution": "The crystal's structure or ground state is in some doubt; see the notes after the results.", "structure": {"cell": {"a": 6.727, "b": 5.457, "c": 6.975, "beta": 104.72}, "sites": [["Au", "4i", 0.1877, 0, 0.7826], ["Al", "4g", 0, 0.2538, 0], ["Sn", "4i", 0.2554, 0, 0.386]], "relaxed_in": "r²SCAN", "starting_structure": "a calculated one from the Alexandria database"}, "values": {"unscreened_plasma_energy_of_free_electrons_eV": 6.07, "least_unscreened_plasma_energy_over_polarisations_eV": 4.91, "polarisation_of_plasmon_and_onset": "in the direction in which the crystal conducts best", "lowest_plasmon_eV": 13.31, "interband_onset_eV": null, "reflectance_percent": {"450 nm": 73, "550 nm": 75, "633 nm": 73, "650 nm": 73}, "permittivity_at_633_nm": {"ε1": -21, "ε2": 38}, "interband_ε2": {"0.5 eV": 69, "0.75 eV": 58, "1 eV": 47, "1.25 eV": 55, "1.5 eV": 52, "2 eV": 36, "3 eV": 12, "5 eV": 3.5}, "plasmonic_quality_−ε1/ε2_at_633_nm": 0.56, "colour_CIELAB": {"L*": 89, "a*": -1, "b*": 1, "C*": 1}, "sunlight_absorbed_by_an_opaque_piece_percent": 27, "daylight_through_a_10_nm_film_percent": 12, "width_of_hyperbolic_range_eV": 0.0, "absorption_of_a_small_sphere_in_water_um2_per_um3": {"400 to 700 nm": 8.8, "700 to 1350 nm": 2.7}, "mean_interband_ε2_from_800_to_2500_nm": 55}, "ground_state": {"method": "r²SCAN", "program": "dft", "energy_above_hull_meV_per_atom": 112, "magnetic_order": "none"}, "notes_on_the_results": {"notes": ["The free electrons' plasma energy is 6.07 eV (6.8 along b, 6.3 at 28° from a and 4.9 at 13° from c). The plasmon is given for light polarised in the direction in which the crystal conducts best. With the transitions between bands, the lowest plasmon lies at 13.31 eV, where that polarisation's ε₁ rises through zero and ε₂, with the free electrons' part, is 0.96.", "For light polarised in the direction in which the crystal conducts best, the ε₂ of the transitions between bands is already over 1 at 0.3 eV, the lowest energy that is looked at, so no onset is given. A clear window, in which it stays under 1 just above the plasmon, is looked for only where the plasmon lies under 5 eV.", "At 633 nm, depending on the polarisation, the reflectance runs from 67 to 76%, a contrast of 9 points.", "The absorption of a small sphere of it in water has no strong, clear peak between 0.5 and 5 eV, but rises to 136 μm² per μm³ by 5 eV. The sphere's plasmon needs ε₁ near −3.5 and a small ε₂.", "From 0.91 eV to 1.36 eV, ε₁ is negative for one polarisation and positive for another. But to count as hyperbolic it has to be larger in size than ε₂ in both, and no such range is 0.05 eV wide. Within that stretch it comes nearest at 1.12 eV, where ε is −18 + 48i perpendicular to the bc plane and 17 + 54i along c.", "The remaining notes are on the crystal's structure and ground state.", "Started from a learned potential's guess instead, DFT relaxes the crystal into another form, with space group C2/m and 21.05 Å³ per atom, which is 11 meV per atom lower, and which the energy above the hull doesn't count."]}, "run_times": {"this_property": ["r²SCAN single point with independent-particle optics (6 atoms, 512 k-points, 128-point k-mesh for the optics, 73 bands, k·p interpolation between the k-points): 55 s on 4 vCPUs (Intel Xeon)."]}}